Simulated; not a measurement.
{"material": "amorphous Ba₀.₅Ta₀.₅O₁.₂₇N₀.₃₂ on 4H-SiC", "family": "amorphous insulators on GaN and silicon carbide", "design": {"channel": "4H-SiC", "host": "Ba", "guest": "Ta", "share": 0.5, "nitrogen": 0.2}, "what": "one periodic stack of amorphous Ba₀.₅Ta₀.₅O₁.₂₇N₀.₃₂ and 4H-SiC(0001), with two interfaces", "formula": "Ba17Ta17C120H24N13O52Si120", "method": "Quenched from the melt with the learned potential PET-MAD, and partly relaxed in r²SCAN with the channel's inner planes held. The barriers use this stack's line-up, HSE06 edges for the channel, and dielectric-dependent PBE0 edges for the vibrating glass. The channel is two mirrored halves, whose backs are capped with hydrogen and face each other across a gap.", "check_against_measurements": {"summary": "Barriers for holes were compared with 18 photoemission values from three groups, mostly of simple oxides on GaN. A change of insulator within one group's values was 0.63 eV off, against 1.03 eV for predicting no change, but among the metal oxides alone it was hardly better than predicting no change. Barriers for electrons failed the same check (1.6 eV off, no better than no change), and oxynitrides, the interface's own dipole and the other properties are unchecked.", "properties": {"barrier for holes": {"bar": "missed, with an error in a change of 0.63 eV, where 0.5 was allowed and predicting no change gives 1.03", "least_change_taken_as_resolved": "0.65 eV"}}, "failed": {"barrier for electrons": "an error in a change of 1.63 eV, against a bar of 0.50 and 1.60 for predicting no change"}}, "known_limit": "Against 12 measured cases on GaN and SiC, ten of this method's conduction edges were within about 0.8 eV, as often high as low. MgO's was about 3 eV too low, and that of an oxide of Al and Ti 1.5 eV too high. So a change in the barrier for electrons between insulators was no better than predicting none.", "caveats": ["By our own rule, a cell is partly crystallised if its cations' strongest Bragg peak is over half a perfect crystal's. Glassy ones have 0.15 to 0.4 of it, and some lie between.", "The hybrid's gaps of these glasses can miss those of real films by about 2 eV either way. Silica's is 9.9 eV against a measured 8.9 (Afanas'ev and Stesmans, 2000), and MgO's barriers on GaN are 2.3 eV for holes and 0.1 for electrons, against a measured 1.2 and 2.8 (Supardan and colleagues, 2019)."], "quench_ps": 13.8, "partly_crystallised": false, "strongest_bragg_peak_of_the_cations": 0.294, "barriers_ev": {"electrons": -0.011, "holes": 1.934}, "r2scan_gap_at_one_k_point_ev": 1.625, "largest_force_left_ev_angstrom": 0.176, "structure_from_learned_potential": {"lattice_angstrom": [[9.228, 5.328, 0.0], [-9.228, 5.328, 0.0], [0.0, 0.0, 47.754]], "sites_fractional": [["Si", 0.996, 0.4979, 0.5759], ["Si", 0.1645, 0.8431, 0.5761], ["Si", 0.997, 0.0069, 0.5703], ["Si", 0.1603, 0.3337, 0.5722], ["Si", 0.3321, 0.6706, 0.5741], ["Si", 0.3326, 0.1736, 0.574], ["Si", 0.4934, 0.4998, 0.575], ["Si", 0.6657, 0.8358, 0.5737], ["Si", 0.5014, 0.0025, 0.573], ["Si", 0.6661, 0.3406, 0.5764], ["Si", 0.8418, 0.6787, 0.5762], ["Si", 0.8267, 0.166, 0.5733], ["C", 0.1644, 0.672, 0.563], ["C", 0.3329, 0.0042, 0.562], ["C", 0.167, 0.171, 0.5593], ["C", 0.3302, 0.5035, 0.5609], ["C", 0.4986, 0.8344, 0.5601], ["C", 0.4992, 0.3381, 0.5611], ["C", 0.6663, 0.6671, 0.5628], ["C", 0.8282, 0.0003, 0.5592], ["C", 0.663, 0.172, 0.5607], ["C", 0.8339, 0.5065, 0.5624], ["C", 0.0017, 0.84, 0.5602], ["C", 0.9955, 0.3341, 0.5602], ["Si", 0.166, 0.6678, 0.5222], ["Si", 0.333, 0.0006, 0.5217], ["Si", 0.1672, 0.1676, 0.5204], ["Si", 0.3331, 0.5009, 0.5212], ["Si", 0.4998, 0.8334, 0.521], ["Si", 0.5003, 0.3343, 0.5216], ["Si", 0.6668, 0.6661, 0.5221], ["Si", 0.8318, 0.9997, 0.5205], ["Si", 0.666, 0.1682, 0.5214], ["Si", 0.8332, 0.5011, 0.5223], ["Si", 0.0003, 0.8335, 0.5211], ["Si", 0.9989, 0.3336, 0.5212], ["C", 0.1667, 0.5, 0.5081], ["C", 0.3333, 0.8333, 0.5081], ["C", 0.1667, 1.0, 0.5081], ["C", 0.3333, 0.3333, 0.5081], ["C", 0.5, 0.6667, 0.5081], ["C", 0.5, 0.1667, 0.5081], ["C", 0.6667, 0.5, 0.5081], ["C", 0.8333, 0.8333, 0.5081], ["C", 0.6667, 1.0, 0.5081], ["C", 0.8333, 0.3333, 0.5081], ["C", 0.0, 0.6667, 0.5081], ["C", 0.0, 0.1667, 0.5081], ["Si", 0.1667, 0.5, 0.4684], ["Si", 0.3333, 0.8333, 0.4684], ["Si", 0.1667, 1.0, 0.4684], ["Si", 0.3333, 0.3333, 0.4684], ["Si", 0.5, 0.6667, 0.4684], ["Si", 0.5, 0.1667, 0.4684], ["Si", 0.6667, 0.5, 0.4684], ["Si", 0.8333, 0.8333, 0.4684], ["Si", 0.6667, 1.0, 0.4684], ["Si", 0.8333, 0.3333, 0.4684], ["Si", 0.0, 0.6667, 0.4684], ["Si", 0.0, 0.1667, 0.4684], ["C", 0.1667, 0.6667, 0.4552], ["C", 0.3333, 0.0, 0.4552], ["C", 0.1667, 0.1667, 0.4552], ["C", 0.3333, 0.5, 0.4552], ["C", 0.5, 0.8333, 0.4552], ["C", 0.5, 0.3333, 0.4552], ["C", 0.6667, 0.6667, 0.4552], ["C", 0.8333, 0.0, 0.4552], ["C", 0.6667, 0.1667, 0.4552], ["C", 0.8333, 0.5, 0.4552], ["C", 0.0, 0.8333, 0.4552], ["C", 0.0, 0.3333, 0.4552], ["Si", 0.1667, 0.6667, 0.4157], ["Si", 0.3333, 0.0, 0.4157], ["Si", 0.1667, 0.1667, 0.4157], ["Si", 0.3333, 0.5, 0.4157], ["Si", 0.5, 0.8333, 0.4157], ["Si", 0.5, 0.3333, 0.4157], ["Si", 0.6667, 0.6667, 0.4157], ["Si", 0.8333, 0.0, 0.4157], ["Si", 0.6667, 0.1667, 0.4157], ["Si", 0.8333, 0.5, 0.4157], ["Si", 0.0, 0.8333, 0.4157], ["Si", 0.0, 0.3333, 0.4157], ["C", 1.0, 0.5, 0.4026], ["C", 0.1667, 0.8333, 0.4026], ["C", 0.0, 0.0, 0.4026], ["C", 0.1667, 0.3333, 0.4026], ["C", 0.3333, 0.6667, 0.4026], ["C", 0.3333, 0.1667, 0.4026], ["C", 0.5, 0.5, 0.4026], ["C", 0.6667, 0.8333, 0.4026], ["C", 0.5, 1.0, 0.4026], ["C", 0.6667, 0.3333, 0.4026], ["C", 0.8333, 0.6667, 0.4026], ["C", 0.8333, 0.1667, 0.4026], ["Si", 1.0, 0.5, 0.363], ["Si", 0.1667, 0.8333, 0.363], ["Si", 0.0, 0.0, 0.363], ["Si", 0.1667, 0.3333, 0.363], ["Si", 0.3333, 0.6667, 0.363], ["Si", 0.3333, 0.1667, 0.363], ["Si", 0.5, 0.5, 0.363], ["Si", 0.6667, 0.8333, 0.363], ["Si", 0.5, 1.0, 0.363], ["Si", 0.6667, 0.3333, 0.363], ["Si", 0.8333, 0.6667, 0.363], ["Si", 0.8333, 0.1667, 0.363], ["C", 0.1667, 0.6667, 0.3498], ["C", 0.3333, 0.0, 0.3498], ["C", 0.1667, 0.1667, 0.3498], ["C", 0.3333, 0.5, 0.3498], ["C", 0.5, 0.8333, 0.3498], ["C", 0.5, 0.3333, 0.3498], ["C", 0.6667, 0.6667, 0.3498], ["C", 0.8333, 0.0, 0.3498], ["C", 0.6667, 0.1667, 0.3498], ["C", 0.8333, 0.5, 0.3498], ["C", 0.0, 0.8333, 0.3498], ["C", 0.0, 0.3333, 0.3498], ["H", 0.1667, 0.6667, 0.3273], ["H", 0.3333, 0.0, 0.3273], ["H", 0.1667, 0.1667, 0.3273], ["H", 0.3333, 0.5, 0.3273], ["H", 0.5, 0.8333, 0.3273], ["H", 0.5, 0.3333, 0.3273], ["H", 0.6667, 0.6667, 0.3273], ["H", 0.8333, 0.0, 0.3273], ["H", 0.6667, 0.1667, 0.3273], ["H", 0.8333, 0.5, 0.3273], ["H", 0.0, 0.8333, 0.3273], ["H", 0.0, 0.3333, 0.3273], ["Si", 0.9981, 0.5053, 0.9993], ["Si", 0.1698, 0.8359, 0.0036], ["Si", 0.0002, 0.9961, 0.9972], ["Si", 0.1683, 0.3343, 0.9986], ["Si", 0.3336, 0.6702, 0.9995], ["Si", 0.3316, 0.1619, 0.9984], ["Si", 0.4971, 0.5013, 0.9999], ["Si", 0.6668, 0.8325, 0.0096], ["Si", 0.5041, 0.0032, 0.9988], ["Si", 0.6676, 0.3373, 0.9977], ["Si", 0.8353, 0.6721, 0.9995], ["Si", 0.8321, 0.1678, 0.9967], ["C", 0.1676, 0.6659, 0.0142], ["C", 0.3391, 0.0034, 0.0142], ["C", 0.1653, 0.1657, 0.0117], ["C", 0.3321, 0.502, 0.013], ["C", 0.4999, 0.8344, 0.0137], ["C", 0.4976, 0.3334, 0.0116], ["C", 0.6647, 0.6644, 0.0142], ["C", 0.8351, 0.0013, 0.0121], ["C", 0.6693, 0.1703, 0.0121], ["C", 0.8322, 0.5028, 0.0128], ["C", 0.0003, 0.8355, 0.0141], ["C", 0.9998, 0.3348, 0.011], ["Si", 0.1663, 0.6654, 0.0531], ["Si", 0.3352, 0.0019, 0.0529], ["Si", 0.1667, 0.1662, 0.0518], ["Si", 0.3323, 0.4997, 0.0525], ["Si", 0.4987, 0.8335, 0.0537], ["Si", 0.4991, 0.3326, 0.0518], ["Si", 0.6662, 0.6649, 0.0538], ["Si", 0.8352, 0.0017, 0.053], ["Si", 0.6674, 0.1682, 0.0518], ["Si", 0.8334, 0.5003, 0.0522], ["Si", 0.0, 0.834, 0.0529], ["Si", 0.9996, 0.3338, 0.0516], ["C", 0.1667, 0.5, 0.0658], ["C", 0.3333, 0.8333, 0.0658], ["C", 0.1667, 1.0, 0.0658], ["C", 0.3333, 0.3333, 0.0658], ["C", 0.5, 0.6667, 0.0658], ["C", 0.5, 0.1667, 0.0658], ["C", 0.6667, 0.5, 0.0658], ["C", 0.8333, 0.8333, 0.0658], ["C", 0.6667, 1.0, 0.0658], ["C", 0.8333, 0.3333, 0.0658], ["C", 0.0, 0.6667, 0.0658], ["C", 0.0, 0.1667, 0.0658], ["Si", 0.1667, 0.5, 0.1055], ["Si", 0.3333, 0.8333, 0.1055], ["Si", 0.1667, 1.0, 0.1055], ["Si", 0.3333, 0.3333, 0.1055], ["Si", 0.5, 0.6667, 0.1055], ["Si", 0.5, 0.1667, 0.1055], ["Si", 0.6667, 0.5, 0.1055], ["Si", 0.8333, 0.8333, 0.1055], ["Si", 0.6667, 1.0, 0.1055], ["Si", 0.8333, 0.3333, 0.1055], ["Si", 0.0, 0.6667, 0.1055], ["Si", 0.0, 0.1667, 0.1055], ["C", 0.1667, 0.6667, 0.1187], ["C", 0.3333, 0.0, 0.1187], ["C", 0.1667, 0.1667, 0.1187], ["C", 0.3333, 0.5, 0.1187], ["C", 0.5, 0.8333, 0.1187], ["C", 0.5, 0.3333, 0.1187], ["C", 0.6667, 0.6667, 0.1187], ["C", 0.8333, 0.0, 0.1187], ["C", 0.6667, 0.1667, 0.1187], ["C", 0.8333, 0.5, 0.1187], ["C", 0.0, 0.8333, 0.1187], ["C", 0.0, 0.3333, 0.1187], ["Si", 0.1667, 0.6667, 0.1582], ["Si", 0.3333, 0.0, 0.1582], ["Si", 0.1667, 0.1667, 0.1582], ["Si", 0.3333, 0.5, 0.1582], ["Si", 0.5, 0.8333, 0.1582], ["Si", 0.5, 0.3333, 0.1582], ["Si", 0.6667, 0.6667, 0.1582], ["Si", 0.8333, 0.0, 0.1582], ["Si", 0.6667, 0.1667, 0.1582], ["Si", 0.8333, 0.5, 0.1582], ["Si", 0.0, 0.8333, 0.1582], ["Si", 0.0, 0.3333, 0.1582], ["C", 1.0, 0.5, 0.1712], ["C", 0.1667, 0.8333, 0.1712], ["C", 0.0, 0.0, 0.1712], ["C", 0.1667, 0.3333, 0.1712], ["C", 0.3333, 0.6667, 0.1712], ["C", 0.3333, 0.1667, 0.1712], ["C", 0.5, 0.5, 0.1712], ["C", 0.6667, 0.8333, 0.1712], ["C", 0.5, 1.0, 0.1712], ["C", 0.6667, 0.3333, 0.1712], ["C", 0.8333, 0.6667, 0.1712], ["C", 0.8333, 0.1667, 0.1712], ["Si", 1.0, 0.5, 0.2109], ["Si", 0.1667, 0.8333, 0.2109], ["Si", 0.0, 0.0, 0.2109], ["Si", 0.1667, 0.3333, 0.2109], ["Si", 0.3333, 0.6667, 0.2109], ["Si", 0.3333, 0.1667, 0.2109], ["Si", 0.5, 0.5, 0.2109], ["Si", 0.6667, 0.8333, 0.2109], ["Si", 0.5, 1.0, 0.2109], ["Si", 0.6667, 0.3333, 0.2109], ["Si", 0.8333, 0.6667, 0.2109], ["Si", 0.8333, 0.1667, 0.2109], ["C", 0.1667, 0.6667, 0.2241], ["C", 0.3333, 0.0, 0.2241], ["C", 0.1667, 0.1667, 0.2241], ["C", 0.3333, 0.5, 0.2241], ["C", 0.5, 0.8333, 0.2241], ["C", 0.5, 0.3333, 0.2241], ["C", 0.6667, 0.6667, 0.2241], ["C", 0.8333, 0.0, 0.2241], ["C", 0.6667, 0.1667, 0.2241], ["C", 0.8333, 0.5, 0.2241], ["C", 0.0, 0.8333, 0.2241], ["C", 0.0, 0.3333, 0.2241], ["H", 0.1667, 0.6667, 0.2465], ["H", 0.3333, 0.0, 0.2465], ["H", 0.1667, 0.1667, 0.2465], ["H", 0.3333, 0.5, 0.2465], ["H", 0.5, 0.8333, 0.2465], ["H", 0.5, 0.3333, 0.2465], ["H", 0.6667, 0.6667, 0.2465], ["H", 0.8333, 0.0, 0.2465], ["H", 0.6667, 0.1667, 0.2465], ["H", 0.8333, 0.5, 0.2465], ["H", 0.0, 0.8333, 0.2465], ["H", 0.0, 0.3333, 0.2465], ["Ta", 0.9718, 0.9002, 0.6952], ["Ta", 0.0345, 0.9323, 0.6339], ["O", 0.9483, 0.1666, 0.7894], ["O", 0.4006, 0.3697, 0.7598], ["O", 0.6501, 0.8298, 0.608], ["Ta", 0.707, 0.9105, 0.6814], ["N", 0.8031, 0.7314, 0.7096], ["O", 0.8744, 0.5187, 0.6836], ["O", 0.3291, 0.1866, 0.6081], ["Ta", 0.1575, 0.6867, 0.9443], ["Ba", 0.5434, 0.1591, 0.9277], ["Ta", 0.1083, 0.606, 0.7655], ["O", 0.7535, 0.7894, 0.8966], ["N", 0.4655, 0.9267, 0.8651], ["O", 0.7364, 0.1005, 0.899], ["Ta", 0.3035, 0.332, 0.6332], ["O", 0.8976, 0.0471, 0.6995], ["Ba", 0.1222, 0.6483, 0.6471], ["O", 0.1845, 0.1031, 0.912], ["O", 0.5639, 0.7414, 0.6615], ["O", 0.4485, 0.1833, 0.7182], ["O", 0.3455, 0.684, 0.6096], ["O", 0.3965, 0.2952, 0.8401], ["Ba", 0.3511, 0.8996, 0.711], ["N", 0.1425, 0.8029, 0.9157], ["Ta", 0.1507, 0.9756, 0.9423], ["O", 0.3007, 0.7275, 0.7548], ["O", 0.9508, 0.4725, 0.741], ["O", 0.4638, 0.4841, 0.6097], ["O", 0.6705, 0.026, 0.6585], ["O", 0.6653, 0.3441, 0.9642], ["Ta", 0.8428, 0.9809, 0.8026], ["N", 0.0025, 0.9893, 0.9613], ["Ta", 0.6627, 0.0428, 0.8621], ["N", 0.871, 0.885, 0.6589], ["Ba", 0.2095, 0.3125, 0.8109], ["O", 0.1033, 0.8718, 0.6716], ["O", 0.6928, 0.4746, 0.7402], ["O", 0.2257, 0.4101, 0.6591], ["Ta", 0.8731, 0.5883, 0.7182], ["O", 0.3815, 0.8526, 0.6586], ["Ba", 0.8037, 0.1686, 0.7471], ["O", 0.833, 0.1516, 0.9633], ["O", 0.6095, 0.8996, 0.7154], ["Ta", 0.4165, 0.4308, 0.8732], ["O", 0.6786, 0.1867, 0.8378], ["Ba", 0.0111, 0.214, 0.9204], ["O", 0.8187, 0.6885, 0.967], ["Ta", 0.0135, 0.8189, 0.819], ["O", 0.1567, 0.8658, 0.6111], ["O", 0.5144, 0.9906, 0.9657], ["N", 0.4383, 0.5489, 0.9091], ["O", 0.6598, 0.348, 0.6101], ["Ba", 0.2504, 0.6597, 0.8722], ["Ba", 0.7034, 0.5482, 0.9264], ["Ba", 0.4354, 0.9588, 0.8032], ["O", 0.5781, 0.2133, 0.7761], ["O", 0.0316, 0.7072, 0.7856], ["O", 0.1886, 0.3455, 0.964], ["N", 0.1784, 0.8378, 0.969], ["Ta", 0.7277, 0.7579, 0.8585], ["Ba", 0.5057, 0.1579, 0.6443], ["O", 0.127, 0.4974, 0.7919], ["O", 0.0887, 0.0293, 0.7277], ["O", 0.8101, 0.1486, 0.6061], ["O", 0.873, 0.7178, 0.61], ["Ba", 0.6713, 0.8898, 0.9397], ["O", 0.5112, 0.3361, 0.8909], ["Ba", 0.9451, 0.2579, 0.6444], ["Ba", 0.6581, 0.4046, 0.8277], ["N", 0.8958, 0.8536, 0.7813], ["O", 0.2236, 0.3869, 0.866], ["Ba", 0.6057, 0.7094, 0.7511], ["N", 0.3414, 0.6843, 0.9628], ["O", 0.9967, 0.4857, 0.6095], ["O", 0.2309, 0.9932, 0.7757], ["O", 0.9946, 0.0184, 0.6044], ["Ba", 0.2811, 0.053, 0.8688], ["Ba", 0.6859, 0.5807, 0.6463], ["O", 0.6755, 0.9367, 0.7812], ["O", 0.0374, 0.0044, 0.8266], ["Ta", 0.0613, 0.8948, 0.7568], ["Ta", 0.4997, 0.8321, 0.6314], ["O", 0.9996, 0.5292, 0.965], ["N", 0.8576, 0.6952, 0.8422], ["O", 0.1792, 0.8315, 0.8341], ["O", 0.4924, 0.5195, 0.9658], ["N", 0.0606, 0.7569, 0.7287], ["N", 0.7468, 0.9352, 0.8404], ["Ta", 0.5217, 0.3007, 0.7494], ["Ta", 0.3328, 0.5195, 0.9423], ["O", 0.1602, 0.3261, 0.6063], ["O", 0.1723, 0.5259, 0.922], ["O", 0.5001, 0.982, 0.6075], ["O", 0.3185, 0.1345, 0.964], ["O", 0.1539, 0.1262, 0.6503], ["Ba", 0.2579, 0.2814, 0.7014], ["N", 0.5444, 0.5969, 0.8504], ["O", 0.4392, 0.3458, 0.6612]]}, "structure_after_r2scan": {"lattice_angstrom": [[9.228, 5.328, 0.0], [-9.228, 5.328, 0.0], [0.0, 0.0, 47.754]], "sites_fractional": [["Si", 0.9967, 0.4966, 0.5756], ["Si", 0.1648, 0.8399, 0.5753], ["Si", 0.9978, 0.0047, 0.5706], ["Si", 0.1616, 0.3313, 0.5726], ["Si", 0.3316, 0.6666, 0.5727], ["Si", 0.3338, 0.1704, 0.5737], ["Si", 0.4938, 0.4967, 0.575], ["Si", 0.6675, 0.8343, 0.5729], ["Si", 0.5019, 0.9999, 0.5726], ["Si", 0.6664, 0.338, 0.5763], ["Si", 0.8414, 0.6758, 0.5758], ["Si", 0.8272, 0.1642, 0.5738], ["C", 0.1649, 0.6697, 0.5626], ["C", 0.3337, 0.0017, 0.5618], ["C", 0.1674, 0.1686, 0.5596], ["C", 0.3307, 0.5005, 0.5608], ["C", 0.499, 0.8321, 0.5599], ["C", 0.4997, 0.3358, 0.5611], ["C", 0.6661, 0.6647, 0.5627], ["C", 0.83, 0.9998, 0.5594], ["C", 0.6638, 0.1698, 0.5608], ["C", 0.8341, 0.5041, 0.5623], ["C", 0.0017, 0.838, 0.5601], ["C", 0.9965, 0.3321, 0.5606], ["Si", 0.1659, 0.6673, 0.5219], ["Si", 0.3332, 0.0003, 0.5215], ["Si", 0.1671, 0.1672, 0.5206], ["Si", 0.333, 0.4999, 0.5211], ["Si", 0.4999, 0.833, 0.5207], ["Si", 0.5004, 0.3339, 0.5216], ["Si", 0.6666, 0.6654, 0.5219], ["Si", 0.8323, 0.9999, 0.5205], ["Si", 0.6662, 0.1678, 0.5214], ["Si", 0.8332, 0.5006, 0.5222], ["Si", 0.0003, 0.8334, 0.5209], ["Si", 0.9989, 0.3329, 0.5213], ["C", 0.1667, 0.5, 0.5081], ["C", 0.3333, 0.8333, 0.5081], ["C", 0.1667, 1.0, 0.5081], ["C", 0.3333, 0.3333, 0.5081], ["C", 0.5, 0.6667, 0.5081], ["C", 0.5, 0.1667, 0.5081], ["C", 0.6667, 0.5, 0.5081], ["C", 0.8333, 0.8333, 0.5081], ["C", 0.6667, 1.0, 0.5081], ["C", 0.8333, 0.3333, 0.5081], ["C", 0.0, 0.6667, 0.5081], ["C", 0.0, 0.1667, 0.5081], ["Si", 0.1667, 0.5, 0.4684], ["Si", 0.3333, 0.8333, 0.4684], ["Si", 0.1667, 1.0, 0.4684], ["Si", 0.3333, 0.3333, 0.4684], ["Si", 0.5, 0.6667, 0.4684], ["Si", 0.5, 0.1667, 0.4684], ["Si", 0.6667, 0.5, 0.4684], ["Si", 0.8333, 0.8333, 0.4684], ["Si", 0.6667, 1.0, 0.4684], ["Si", 0.8333, 0.3333, 0.4684], ["Si", 0.0, 0.6667, 0.4684], ["Si", 0.0, 0.1667, 0.4684], ["C", 0.1667, 0.6667, 0.4552], ["C", 0.3333, 0.0, 0.4552], ["C", 0.1667, 0.1667, 0.4552], ["C", 0.3333, 0.5, 0.4552], ["C", 0.5, 0.8333, 0.4552], ["C", 0.5, 0.3333, 0.4552], ["C", 0.6667, 0.6667, 0.4552], ["C", 0.8333, 0.0, 0.4552], ["C", 0.6667, 0.1667, 0.4552], ["C", 0.8333, 0.5, 0.4552], ["C", 0.0, 0.8333, 0.4552], ["C", 0.0, 0.3333, 0.4552], ["Si", 0.1667, 0.6667, 0.4157], ["Si", 0.3333, 0.0, 0.4157], ["Si", 0.1667, 0.1667, 0.4157], ["Si", 0.3333, 0.5, 0.4157], ["Si", 0.5, 0.8333, 0.4157], ["Si", 0.5, 0.3333, 0.4157], ["Si", 0.6667, 0.6667, 0.4157], ["Si", 0.8333, 0.0, 0.4157], ["Si", 0.6667, 0.1667, 0.4157], ["Si", 0.8333, 0.5, 0.4157], ["Si", 0.0, 0.8333, 0.4157], ["Si", 0.0, 0.3333, 0.4157], ["C", 1.0, 0.5, 0.4026], ["C", 0.1667, 0.8333, 0.4026], ["C", 0.0, 0.0, 0.4026], ["C", 0.1667, 0.3333, 0.4026], ["C", 0.3333, 0.6667, 0.4026], ["C", 0.3333, 0.1667, 0.4026], ["C", 0.5, 0.5, 0.4026], ["C", 0.6667, 0.8333, 0.4026], ["C", 0.5, 1.0, 0.4026], ["C", 0.6667, 0.3333, 0.4026], ["C", 0.8333, 0.6667, 0.4026], ["C", 0.8333, 0.1667, 0.4026], ["Si", 1.0, 0.5, 0.363], ["Si", 0.1667, 0.8333, 0.363], ["Si", 0.0, 0.0, 0.363], ["Si", 0.1667, 0.3333, 0.363], ["Si", 0.3333, 0.6667, 0.363], ["Si", 0.3333, 0.1667, 0.363], ["Si", 0.5, 0.5, 0.363], ["Si", 0.6667, 0.8333, 0.363], ["Si", 0.5, 1.0, 0.363], ["Si", 0.6667, 0.3333, 0.363], ["Si", 0.8333, 0.6667, 0.363], ["Si", 0.8333, 0.1667, 0.363], ["C", 0.1667, 0.6667, 0.3498], ["C", 0.3333, 0.0, 0.3498], ["C", 0.1667, 0.1667, 0.3498], ["C", 0.3333, 0.5, 0.3498], ["C", 0.5, 0.8333, 0.3498], ["C", 0.5, 0.3333, 0.3498], ["C", 0.6667, 0.6667, 0.3498], ["C", 0.8333, 0.0, 0.3498], ["C", 0.6667, 0.1667, 0.3498], ["C", 0.8333, 0.5, 0.3498], ["C", 0.0, 0.8333, 0.3498], ["C", 0.0, 0.3333, 0.3498], ["H", 0.1667, 0.6667, 0.3273], ["H", 0.3333, 0.0, 0.3273], ["H", 0.1667, 0.1667, 0.3273], ["H", 0.3333, 0.5, 0.3273], ["H", 0.5, 0.8333, 0.3273], ["H", 0.5, 0.3333, 0.3273], ["H", 0.6667, 0.6667, 0.3273], ["H", 0.8333, 0.0, 0.3273], ["H", 0.6667, 0.1667, 0.3273], ["H", 0.8333, 0.5, 0.3273], ["H", 0.0, 0.8333, 0.3273], ["H", 0.0, 0.3333, 0.3273], ["Si", 0.9983, 0.5034, 0.9979], ["Si", 0.1674, 0.8323, 0.0024], ["Si", 0.004, 0.9975, 0.9983], ["Si", 0.1688, 0.332, 0.9992], ["Si", 0.3364, 0.6684, 0.9995], ["Si", 0.3341, 0.1629, 0.9996], ["Si", 0.4988, 0.4994, 0.0009], ["Si", 0.6658, 0.8316, 0.0097], ["Si", 0.5027, 0.9998, 0.9994], ["Si", 0.6676, 0.3328, 0.9985], ["Si", 0.834, 0.6716, 0.9991], ["Si", 0.8312, 0.1651, 0.9961], ["C", 0.1681, 0.6643, 0.0133], ["C", 0.3365, 0.0002, 0.0138], ["C", 0.1674, 0.1659, 0.0124], ["C", 0.3328, 0.4999, 0.0131], ["C", 0.4995, 0.8326, 0.0142], ["C", 0.4996, 0.3323, 0.0122], ["C", 0.6652, 0.6641, 0.0144], ["C", 0.8356, 0.9999, 0.0117], ["C", 0.6692, 0.167, 0.0124], ["C", 0.8329, 0.5022, 0.0121], ["C", 0.0, 0.8335, 0.0139], ["C", 0.9997, 0.333, 0.0103], ["Si", 0.1664, 0.6651, 0.0526], ["Si", 0.3345, 0.001, 0.0527], ["Si", 0.167, 0.1661, 0.0522], ["Si", 0.3322, 0.4995, 0.0526], ["Si", 0.4986, 0.833, 0.0539], ["Si", 0.4993, 0.3323, 0.0522], ["Si", 0.6663, 0.6651, 0.054], ["Si", 0.8348, 0.0011, 0.053], ["Si", 0.6676, 0.1675, 0.0518], ["Si", 0.8339, 0.5005, 0.0518], ["Si", 0.0001, 0.8333, 0.0527], ["Si", 0.9993, 0.3336, 0.0513], ["C", 0.1667, 0.5, 0.0658], ["C", 0.3333, 0.8333, 0.0658], ["C", 0.1667, 1.0, 0.0658], ["C", 0.3333, 0.3333, 0.0658], ["C", 0.5, 0.6667, 0.0658], ["C", 0.5, 0.1667, 0.0658], ["C", 0.6667, 0.5, 0.0658], ["C", 0.8333, 0.8333, 0.0658], ["C", 0.6667, 1.0, 0.0658], ["C", 0.8333, 0.3333, 0.0658], ["C", 0.0, 0.6667, 0.0658], ["C", 0.0, 0.1667, 0.0658], ["Si", 0.1667, 0.5, 0.1055], ["Si", 0.3333, 0.8333, 0.1055], ["Si", 0.1667, 1.0, 0.1055], ["Si", 0.3333, 0.3333, 0.1055], ["Si", 0.5, 0.6667, 0.1055], ["Si", 0.5, 0.1667, 0.1055], ["Si", 0.6667, 0.5, 0.1055], ["Si", 0.8333, 0.8333, 0.1055], ["Si", 0.6667, 1.0, 0.1055], ["Si", 0.8333, 0.3333, 0.1055], ["Si", 0.0, 0.6667, 0.1055], ["Si", 0.0, 0.1667, 0.1055], ["C", 0.1667, 0.6667, 0.1187], ["C", 0.3333, 0.0, 0.1187], ["C", 0.1667, 0.1667, 0.1187], ["C", 0.3333, 0.5, 0.1187], ["C", 0.5, 0.8333, 0.1187], ["C", 0.5, 0.3333, 0.1187], ["C", 0.6667, 0.6667, 0.1187], ["C", 0.8333, 0.0, 0.1187], ["C", 0.6667, 0.1667, 0.1187], ["C", 0.8333, 0.5, 0.1187], ["C", 0.0, 0.8333, 0.1187], ["C", 0.0, 0.3333, 0.1187], ["Si", 0.1667, 0.6667, 0.1582], ["Si", 0.3333, 0.0, 0.1582], ["Si", 0.1667, 0.1667, 0.1582], ["Si", 0.3333, 0.5, 0.1582], ["Si", 0.5, 0.8333, 0.1582], ["Si", 0.5, 0.3333, 0.1582], ["Si", 0.6667, 0.6667, 0.1582], ["Si", 0.8333, 0.0, 0.1582], ["Si", 0.6667, 0.1667, 0.1582], ["Si", 0.8333, 0.5, 0.1582], ["Si", 0.0, 0.8333, 0.1582], ["Si", 0.0, 0.3333, 0.1582], ["C", 1.0, 0.5, 0.1712], ["C", 0.1667, 0.8333, 0.1712], ["C", 0.0, 0.0, 0.1712], ["C", 0.1667, 0.3333, 0.1712], ["C", 0.3333, 0.6667, 0.1712], ["C", 0.3333, 0.1667, 0.1712], ["C", 0.5, 0.5, 0.1712], ["C", 0.6667, 0.8333, 0.1712], ["C", 0.5, 1.0, 0.1712], ["C", 0.6667, 0.3333, 0.1712], ["C", 0.8333, 0.6667, 0.1712], ["C", 0.8333, 0.1667, 0.1712], ["Si", 1.0, 0.5, 0.2109], ["Si", 0.1667, 0.8333, 0.2109], ["Si", 0.0, 0.0, 0.2109], ["Si", 0.1667, 0.3333, 0.2109], ["Si", 0.3333, 0.6667, 0.2109], ["Si", 0.3333, 0.1667, 0.2109], ["Si", 0.5, 0.5, 0.2109], ["Si", 0.6667, 0.8333, 0.2109], ["Si", 0.5, 1.0, 0.2109], ["Si", 0.6667, 0.3333, 0.2109], ["Si", 0.8333, 0.6667, 0.2109], ["Si", 0.8333, 0.1667, 0.2109], ["C", 0.1667, 0.6667, 0.2241], ["C", 0.3333, 0.0, 0.2241], ["C", 0.1667, 0.1667, 0.2241], ["C", 0.3333, 0.5, 0.2241], ["C", 0.5, 0.8333, 0.2241], ["C", 0.5, 0.3333, 0.2241], ["C", 0.6667, 0.6667, 0.2241], ["C", 0.8333, 0.0, 0.2241], ["C", 0.6667, 0.1667, 0.2241], ["C", 0.8333, 0.5, 0.2241], ["C", 0.0, 0.8333, 0.2241], ["C", 0.0, 0.3333, 0.2241], ["H", 0.1667, 0.6667, 0.2465], ["H", 0.3333, 0.0, 0.2465], ["H", 0.1667, 0.1667, 0.2465], ["H", 0.3333, 0.5, 0.2465], ["H", 0.5, 0.8333, 0.2465], ["H", 0.5, 0.3333, 0.2465], ["H", 0.6667, 0.6667, 0.2465], ["H", 0.8333, 0.0, 0.2465], ["H", 0.6667, 0.1667, 0.2465], ["H", 0.8333, 0.5, 0.2465], ["H", 0.0, 0.8333, 0.2465], ["H", 0.0, 0.3333, 0.2465], ["Ta", 0.968, 0.8622, 0.6952], ["Ta", 0.0341, 0.9203, 0.6332], ["O", 0.9623, 0.1085, 0.7885], ["O", 0.4276, 0.3399, 0.7587], ["O", 0.657, 0.8308, 0.6073], ["Ta", 0.7191, 0.9082, 0.681], ["N", 0.8258, 0.6798, 0.7096], ["O", 0.9015, 0.477, 0.6813], ["O", 0.3317, 0.1795, 0.6081], ["Ta", 0.1764, 0.6846, 0.9437], ["Ba", 0.5988, 0.1389, 0.9284], ["Ta", 0.131, 0.5567, 0.7627], ["O", 0.7859, 0.7562, 0.8975], ["N", 0.495, 0.8879, 0.8631], ["O", 0.7679, 0.0687, 0.8971], ["Ta", 0.3065, 0.3205, 0.6334], ["O", 0.9022, 0.008, 0.7045], ["Ba", 0.134, 0.6438, 0.6467], ["O", 0.1688, 0.0697, 0.9094], ["O", 0.5748, 0.7463, 0.6594], ["O", 0.4512, 0.1466, 0.7157], ["O", 0.3429, 0.6726, 0.6088], ["O", 0.4103, 0.2545, 0.8418], ["Ba", 0.3697, 0.8665, 0.7116], ["N", 0.1948, 0.7937, 0.9121], ["Ta", 0.1657, 0.987, 0.9445], ["O", 0.3238, 0.6664, 0.7512], ["O", 0.9754, 0.4166, 0.7387], ["O", 0.4656, 0.4787, 0.61], ["O", 0.7024, 0.0552, 0.6662], ["O", 0.664, 0.3304, 0.965], ["Ta", 0.8594, 0.9233, 0.8016], ["N", 0.0151, 0.9996, 0.962], ["Ta", 0.6911, 0.0024, 0.8605], ["N", 0.8706, 0.8688, 0.6598], ["Ba", 0.2171, 0.2606, 0.8118], ["O", 0.0984, 0.8463, 0.6699], ["O", 0.7133, 0.4144, 0.737], ["O", 0.2265, 0.3901, 0.6608], ["Ta", 0.8961, 0.538, 0.7164], ["O", 0.3968, 0.8537, 0.6577], ["Ba", 0.8159, 0.1253, 0.7482], ["O", 0.8279, 0.1455, 0.9624], ["O", 0.6154, 0.8624, 0.7153], ["Ta", 0.4248, 0.3867, 0.8747], ["O", 0.7068, 0.1438, 0.8354], ["Ba", 0.0315, 0.2137, 0.9177], ["O", 0.8154, 0.6933, 0.9664], ["Ta", 0.0357, 0.7694, 0.8185], ["O", 0.1561, 0.8578, 0.6105], ["O", 0.5056, 0.979, 0.9665], ["N", 0.4286, 0.5036, 0.9097], ["O", 0.6614, 0.3446, 0.6101], ["Ba", 0.2711, 0.6295, 0.8734], ["Ba", 0.6918, 0.5132, 0.929], ["Ba", 0.4565, 0.9127, 0.8038], ["O", 0.5861, 0.1588, 0.7732], ["O", 0.0638, 0.6605, 0.7857], ["O", 0.1924, 0.3368, 0.9644], ["N", 0.1685, 0.8308, 0.9671], ["Ta", 0.7575, 0.7165, 0.8599], ["Ba", 0.5176, 0.1505, 0.6454], ["O", 0.1461, 0.4429, 0.7888], ["O", 0.1049, 0.9739, 0.7268], ["O", 0.8091, 0.1461, 0.6068], ["O", 0.8725, 0.714, 0.6097], ["Ba", 0.7284, 0.8719, 0.9418], ["O", 0.5105, 0.2891, 0.8941], ["Ba", 0.9508, 0.2704, 0.6441], ["Ba", 0.6691, 0.3589, 0.8287], ["N", 0.9189, 0.7992, 0.781], ["O", 0.2364, 0.352, 0.8646], ["Ba", 0.6006, 0.6587, 0.748], ["N", 0.3491, 0.678, 0.9627], ["O", 0.9994, 0.4877, 0.6091], ["O", 0.2573, 0.9433, 0.7727], ["O", 0.9952, 0.0134, 0.605], ["Ba", 0.2936, 0.0051, 0.8715], ["Ba", 0.6894, 0.5646, 0.6458], ["O", 0.6894, 0.8761, 0.781], ["O", 0.0563, 0.9533, 0.826], ["Ta", 0.0822, 0.839, 0.7557], ["Ta", 0.4985, 0.8195, 0.6289], ["O", 0.0025, 0.5246, 0.9637], ["N", 0.8794, 0.6482, 0.8421], ["O", 0.2044, 0.7911, 0.8342], ["O", 0.4983, 0.515, 0.9666], ["N", 0.0843, 0.6961, 0.7297], ["N", 0.7682, 0.8859, 0.8398], ["Ta", 0.534, 0.2549, 0.7474], ["Ta", 0.3368, 0.5061, 0.9433], ["O", 0.1652, 0.3237, 0.6068], ["O", 0.1756, 0.5084, 0.9226], ["O", 0.5001, 0.9755, 0.6073], ["O", 0.3235, 0.1411, 0.9648], ["O", 0.1588, 0.1102, 0.6502], ["Ba", 0.2548, 0.2435, 0.7014], ["N", 0.5749, 0.5522, 0.8545], ["O", 0.4441, 0.3349, 0.6613]]}, "definitions": "The barrier for holes is the channel's valence edge less the insulator's, and that for electrons is the insulator's conduction edge less the channel's. By our own rule, the glass's valence edge passes over one filled level for every 20 anions, which in oxides usually puts it 0.2 to 0.7 eV under the highest, and with nitrogen can put it further. Its conduction edge passes over up to as many empty levels that are spread over fewer than ten atoms.", "run_times": ["r²SCAN and HSE06 on the channel's crystal (8 atoms): 8 s on 16 vCPUs (Intel Xeon).", "melt, quench and vibrations of the glass with PET-MAD, 6 runs (93 atoms): 773 to 3,819 s each on 4 vCPUs (AMD EPYC, Intel Xeon).", "r²SCAN relaxation of the glass in the DFT code, 6 runs (93 atoms): 289 to 1,192 s each on 16 vCPUs (Intel Xeon).", "levels of the glass in the DFT code, once with HSE06 and twice with dielectric-dependent PBE0, 6 runs (93 atoms): 392 to 737 s each on 16 vCPUs (Intel Xeon).", "melt and quench of the insulator on the channel with PET-MAD, 10 runs (267 atoms): 1,171 to 1,638 s each on 16 vCPUs (AMD EPYC).", "r²SCAN relaxation of the stack in the DFT code, 10 runs (363 atoms): 217 to 881 s each on 16 vCPUs (Intel Xeon)."]}